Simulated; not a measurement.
{"material": "amorphous B₀.₆Ga₀.₄O₁.₅ on monolayer MoS₂", "family": "amorphous insulators on monolayer channels", "design": {"channel": "MoS2", "host": "B", "guest": "Ga", "share": 0.4, "nitrogen": 0}, "what": "one periodic stack of amorphous B₀.₆Ga₀.₄O₁.₅ and monolayer MoS₂, with two interfaces", "formula": "Ga23Mo12B35H8O91S24", "method": "A stack is periodic, with one perfect trigonal prismatic sheet of 12 formula units between the two faces of a film of the insulator. The film was melted and quenched alone by the learned potential PET-MAD, with every mass set to 25 u, and four hydrogens on each face, which extra anions balance (two H₂O in an oxide). Restraints kept it within 21 Å, the anions apart, and each hydrogen on an anion near its face. That potential, with D3's dispersion, laid the sheet on the film and set the stack's height. Then r²SCAN+rVV10 relaxed its atoms for up to about eight steps at Γ, and r²SCAN at one other k-point lined up the sheet and the film's middle by the potentials at their atoms. The insulator's edges are medians over 6 cells of the glass alone, which PET-MAD quenched and r²SCAN relaxed. They are from PBE0 with 1/ε∞ of exact exchange, in one snapshot of PET-MAD's zero-point and 300 K vibrations. The sheet is cut from the 2H crystal, as r²SCAN+rVV10 relaxes that. Its edges are the free sheet's in HSE06, each moved as spin–orbit coupling moves r²SCAN's. The code is our DFT code, but for the crystal, the spin–orbit shifts and the glass's ε∞, which are VASP's.", "check_against_measurements": {"summary": "This method failed its check, against 20 barriers for holes by photoemission on MoS₂ and WS₂ of one or more layers. A change of insulator was 1.31 eV off (root mean square), where 0.5 was allowed and predicting no change gives 1.28. The values were 1.0 eV off, and the worst, one each of TiO₂ and ZnO, 2.5 eV. Three changes of channel on silica were 0.95 eV off, against 0.57. Six conduction edges by internal photoemission were from 0.4 eV too low to 1.4 eV too high. These figures are from before hydrogen was tethered to the anions in the melt. The channel's gap, which the barrier for electrons subtracts, is unchecked, as are the density, the permittivity and the bonds.", "properties": {}}, "caveats": ["The barriers rest on the dipoles of the film's faces, which the potential and the assumed amount of hydrogen set, and the standard errors leave that out. The potential feels no long-range field, and nothing keeps a film unpolarised. So a stack's barriers are for the film's middle, between faces whose own can differ by 2 eV. An insulator that is grown on a sheet may meet it quite differently, and its screening of the sheet's gap isn't included.", "A stack has a gap if r²SCAN gives it over 0.3 eV at its one k-point. The others are averaged in, and the mean is unsound if they are the majority.", "By our own rule, a cell is partly crystallised if its cations' strongest Bragg peak is over half a perfect crystal's. Glassy ones have 0.15 to 0.4 of it, and some lie between.", "The hybrid's gaps of these glasses can miss those of real films by about 2 eV either way. Silica's is 9.9 eV against a measured 8.9 (Afanas'ev and Stesmans, 2000).", "The quick quench leaves defects in some films, such as molecules of water, or silicon with under four anions."], "this_stack": {"electron_barrier_ev": 1.494, "hole_barrier_ev": 3.762, "r2scan_gap_at_one_k_point_ev": 2.142}, "mean_of_all_stacks": {"electron_barrier_ev": 1.578, "hole_barrier_ev": 3.681, "percent_with_a_gap": 100.0}, "partly_crystallised": false, "strongest_bragg_peak_of_the_cations": 0.157, "closest_pair_across_without_hydrogen": {"atoms": "S–O", "angstrom": 3.14}, "hydrogens_on_no_anion": 0, "oxygens_with_two_or_more_hydrogens": 1, "quench_ps": 15.3, "structure_from_learned_potential": {"lattice_angstrom": [[11.0, 0.0, 0.0], [-5.5, 9.526, 0.0], [0.0, 0.0, 27.794]], "sites_fractional": [["Mo", 0.1517, 0.6446, 0.0468], ["S", 0.8173, 0.3094, 0.9913], ["S", 0.8185, 0.3122, 0.1031], ["Mo", 0.3178, 0.9779, 0.0477], ["S", 0.9847, 0.6451, 0.9907], ["S", 0.9836, 0.6428, 0.1019], ["Mo", 0.151, 0.1443, 0.0475], ["S", 0.8178, 0.8122, 0.9917], ["S", 0.8184, 0.8112, 0.1036], ["Mo", 0.3176, 0.4774, 0.0473], ["S", 0.9841, 0.1436, 0.9916], ["S", 0.9846, 0.1451, 0.1034], ["Mo", 0.4846, 0.8116, 0.0477], ["S", 0.1515, 0.4771, 0.9912], ["S", 0.1509, 0.4782, 0.103], ["Mo", 0.4834, 0.31, 0.0477], ["S", 0.152, 0.9787, 0.9915], ["S", 0.1508, 0.9779, 0.1035], ["Mo", 0.6511, 0.6445, 0.0475], ["S", 0.3175, 0.3108, 0.9915], ["S", 0.317, 0.3113, 0.1035], ["Mo", 0.8176, 0.9779, 0.0478], ["S", 0.4845, 0.6448, 0.9916], ["S", 0.484, 0.6443, 0.1033], ["Mo", 0.6513, 0.1438, 0.0478], ["S", 0.3193, 0.8128, 0.9915], ["S", 0.317, 0.8111, 0.1034], ["Mo", 0.8171, 0.4766, 0.0466], ["S", 0.485, 0.1439, 0.9922], ["S", 0.4843, 0.1442, 0.1038], ["Mo", 0.9847, 0.8116, 0.0472], ["S", 0.6488, 0.4761, 0.9917], ["S", 0.6514, 0.4776, 0.1029], ["Mo", 0.9845, 0.3107, 0.0472], ["S", 0.6514, 0.9778, 0.9919], ["S", 0.651, 0.9777, 0.1038], ["O", 0.5021, 0.5266, 0.535], ["O", 0.3734, 0.9668, 0.4775], ["O", 0.4652, 0.766, 0.6642], ["O", 0.0655, 0.831, 0.7515], ["O", 0.3318, 0.1645, 0.2745], ["B", 0.4406, 0.0708, 0.5079], ["O", 0.7579, 0.8202, 0.7628], ["B", 0.701, 0.0509, 0.7066], ["O", 0.9291, 0.9354, 0.6758], ["O", 0.7336, 0.3242, 0.7906], ["Ga", 0.9267, 0.4819, 0.3345], ["B", 0.2893, 0.0455, 0.5783], ["B", 0.1489, 0.2661, 0.4538], ["O", 0.5758, 0.5584, 0.4537], ["O", 0.1689, 0.656, 0.4623], ["O", 0.1479, 0.2466, 0.4051], ["B", 0.3248, 0.2636, 0.6144], ["O", 0.6582, 0.5441, 0.3792], ["B", 0.5991, 0.0151, 0.7903], ["O", 0.2409, 0.096, 0.3922], ["O", 0.6539, 0.0191, 0.659], ["O", 0.1688, 0.959, 0.2356], ["O", 0.3536, 0.6082, 0.4754], ["O", 0.2635, 0.3059, 0.481], ["O", 0.4774, 0.8746, 0.5987], ["O", 0.7757, 0.8129, 0.6101], ["O", 0.8936, 0.9448, 0.318], ["O", 0.8579, 0.2988, 0.5712], ["Ga", 0.0781, 0.2419, 0.7742], ["B", 0.907, 0.613, 0.5965], ["O", 0.6146, 0.7107, 0.2245], ["B", 0.6498, 0.6785, 0.768], ["B", 0.648, 0.631, 0.413], ["O", 0.0161, 0.5545, 0.6991], ["O", 0.9107, 0.5728, 0.5495], ["O", 0.8378, 0.1139, 0.7147], ["B", 0.0279, 0.69, 0.8355], ["O", 0.3717, 0.3438, 0.7177], ["O", 0.8319, 0.2863, 0.3162], ["B", 0.2811, 0.6456, 0.4447], ["B", 0.5284, 0.4237, 0.5565], ["O", 0.3849, 0.1142, 0.5437], ["Ga", 0.2508, 0.7406, 0.3523], ["O", 0.7915, 0.8315, 0.8659], ["Ga", 0.765, 0.3684, 0.5441], ["O", 0.2243, 0.8449, 0.6624], ["O", 0.0219, 0.2471, 0.4745], ["O", 0.599, 0.0131, 0.7408], ["O", 0.96, 0.1294, 0.6024], ["O", 0.0957, 0.6145, 0.3204], ["O", 0.9295, 0.8007, 0.2597], ["B", 0.2594, 0.3429, 0.6931], ["Ga", 0.6511, 0.4092, 0.2582], ["O", 0.2689, 0.4848, 0.6927], ["Ga", 0.944, 0.906, 0.7393], ["O", 0.7885, 0.6885, 0.6798], ["O", 0.6914, 0.441, 0.6975], ["B", 0.1604, 0.9005, 0.7896], ["B", 0.2311, 0.2119, 0.3782], ["B", 0.153, 0.8251, 0.6205], ["Ga", 0.8083, 0.946, 0.817], ["O", 0.6566, 0.2461, 0.2559], ["O", 0.6275, 0.0828, 0.321], ["O", 0.1734, 0.9584, 0.3197], ["O", 0.291, 0.7298, 0.7481], ["B", 0.6141, 0.6018, 0.4989], ["B", 0.701, 0.2041, 0.293], ["Ga", 0.8683, 0.9592, 0.5686], ["Ga", 0.143, 0.7318, 0.7129], ["Ga", 0.9149, 0.3898, 0.8012], ["O", 0.9856, 0.2786, 0.8295], ["O", 0.4692, 0.2929, 0.7834], ["O", 0.808, 0.0581, 0.3991], ["Ga", 0.8877, 0.664, 0.497], ["O", 0.7456, 0.6974, 0.5135], ["Ga", 0.9683, 0.2392, 0.545], ["B", 0.0243, 0.9372, 0.4935], ["Ga", 0.3046, 0.4646, 0.514], ["O", 0.8861, 0.3937, 0.3963], ["O", 0.5865, 0.1595, 0.5041], ["B", 0.7248, 0.5855, 0.3366], ["Ga", 0.2065, 0.8329, 0.4561], ["O", 0.9856, 0.9753, 0.4532], ["O", 0.4364, 0.1675, 0.8839], ["Ga", 0.8796, 0.0576, 0.4589], ["B", 0.3873, 0.7432, 0.6184], ["O", 0.2012, 0.8634, 0.3902], ["O", 0.9818, 0.0441, 0.7859], ["O", 0.7442, 0.7056, 0.3153], ["B", 0.6587, 0.2125, 0.4625], ["O", 0.5866, 0.8518, 0.329], ["O", 0.3003, 0.2904, 0.3395], ["O", 0.2435, 0.0355, 0.7914], ["O", 0.9532, 0.7535, 0.8463], ["O", 0.7273, 0.5242, 0.208], ["B", 0.8302, 0.7325, 0.8684], ["Ga", 0.9684, 0.1594, 0.6662], ["B", 0.8306, 0.8106, 0.6529], ["O", 0.0033, 0.5607, 0.8315], ["B", 0.3602, 0.3153, 0.7658], ["Ga", 0.4158, 0.1342, 0.8214], ["O", 0.0165, 0.362, 0.6602], ["O", 0.6258, 0.1636, 0.4184], ["Ga", 0.1832, 0.4481, 0.6231], ["O", 0.2719, 0.6336, 0.605], ["B", 0.3798, 0.2836, 0.302], ["O", 0.2584, 0.3227, 0.64], ["O", 0.2622, 0.1226, 0.6118], ["O", 0.0229, 0.9737, 0.5395], ["Ga", 0.6571, 0.4174, 0.7617], ["O", 0.0127, 0.727, 0.6183], ["O", 0.6299, 0.4116, 0.5358], ["O", 0.8793, 0.5727, 0.442], ["O", 0.7884, 0.5274, 0.6218], ["O", 0.5022, 0.3983, 0.2902], ["Ga", 0.7464, 0.8899, 0.3605], ["B", 0.856, 0.4432, 0.437], ["O", 0.1708, 0.8044, 0.8219], ["O", 0.0159, 0.3779, 0.7478], ["B", 0.7545, 0.5504, 0.668], ["O", 0.6856, 0.5859, 0.7832], ["Ga", 0.3372, 0.794, 0.8114], ["O", 0.1592, 0.3885, 0.5596], ["O", 0.3254, 0.681, 0.3984], ["O", 0.7773, 0.5063, 0.3148], ["O", 0.2606, 0.3111, 0.7953], ["O", 0.4506, 0.3542, 0.595], ["Ga", 0.3921, 0.6499, 0.7205], ["B", 0.5272, 0.9307, 0.3218], ["B", 0.0191, 0.433, 0.7026], ["B", 0.2083, 0.9779, 0.3671], ["O", 0.7859, 0.3411, 0.4735], ["O", 0.2217, 0.9038, 0.5815], ["O", 0.3902, 0.8849, 0.3173], ["O", 0.6952, 0.0193, 0.8205], ["O", 0.0564, 0.8281, 0.4877], ["Ga", 0.767, 0.1907, 0.3772], ["B", 0.2249, 0.0296, 0.2774], ["B", 0.0449, 0.8345, 0.2323], ["O", 0.7592, 0.6132, 0.8948], ["O", 0.4683, 0.9907, 0.8095], ["B", 0.5468, 0.904, 0.6421], ["O", 0.3656, 0.6924, 0.8541], ["O", 0.5149, 0.6543, 0.7631], ["O", 0.7072, 0.7706, 0.4109], ["O", 0.1223, 0.2252, 0.709], ["O", 0.8153, 0.0452, 0.5212], ["B", 0.8652, 0.8246, 0.2964], ["O", 0.0325, 0.74, 0.1984], ["H", 0.5924, 0.7132, 0.258], ["H", 0.696, 0.5927, 0.2094], ["H", 0.5398, 0.7114, 0.2068], ["H", 0.9378, 0.6591, 0.1995], ["H", 0.6738, 0.6027, 0.9081], ["H", 0.0488, 0.3242, 0.8561], ["H", 0.4771, 0.1177, 0.8992], ["H", 0.4079, 0.6439, 0.8386]]}, "structure_after_r2scan": {"lattice_angstrom": [[11.0, 0.0, 0.0], [-5.5, 9.526, 0.0], [0.0, 0.0, 27.794]], "sites_fractional": [["Mo", 0.1297, 0.5861, 0.0392], ["S", 0.7962, 0.2524, 0.9831], ["S", 0.7971, 0.2534, 0.0956], ["Mo", 0.296, 0.9188, 0.0396], ["S", 0.9631, 0.5867, 0.983], ["S", 0.9627, 0.5852, 0.0954], ["Mo", 0.1301, 0.0864, 0.0393], ["S", 0.7972, 0.7541, 0.9842], ["S", 0.7968, 0.7525, 0.0962], ["Mo", 0.2966, 0.4194, 0.0392], ["S", 0.9626, 0.0856, 0.9832], ["S", 0.9639, 0.0869, 0.0957], ["Mo", 0.4632, 0.753, 0.0394], ["S", 0.1298, 0.4194, 0.9829], ["S", 0.1299, 0.4196, 0.0953], ["Mo", 0.4629, 0.2529, 0.0394], ["S", 0.1299, 0.9193, 0.9832], ["S", 0.1303, 0.9203, 0.0956], ["Mo", 0.6302, 0.5861, 0.0397], ["S", 0.2965, 0.2529, 0.9831], ["S", 0.2965, 0.2531, 0.0956], ["Mo", 0.7966, 0.9197, 0.0399], ["S", 0.4639, 0.5866, 0.9832], ["S", 0.463, 0.586, 0.0956], ["Mo", 0.6305, 0.086, 0.0397], ["S", 0.2965, 0.753, 0.9832], ["S", 0.2959, 0.7522, 0.0957], ["Mo", 0.7962, 0.4194, 0.0391], ["S", 0.4635, 0.0851, 0.9841], ["S", 0.4631, 0.0861, 0.0958], ["Mo", 0.9636, 0.7531, 0.0397], ["S", 0.629, 0.4192, 0.9833], ["S", 0.6297, 0.4188, 0.0955], ["Mo", 0.9632, 0.2529, 0.0392], ["S", 0.6304, 0.9195, 0.9834], ["S", 0.6295, 0.9191, 0.096], ["O", 0.5087, 0.5411, 0.5371], ["O", 0.3781, 0.9909, 0.4775], ["O", 0.47, 0.7785, 0.6675], ["O", 0.0771, 0.8516, 0.7546], ["O", 0.322, 0.1709, 0.2727], ["B", 0.4437, 0.092, 0.5091], ["O", 0.7654, 0.8414, 0.763], ["B", 0.7099, 0.0639, 0.71], ["O", 0.9439, 0.9569, 0.6785], ["O", 0.7438, 0.3439, 0.793], ["Ga", 0.9263, 0.4878, 0.3354], ["B", 0.2935, 0.0678, 0.5799], ["B", 0.1532, 0.2794, 0.4549], ["O", 0.5833, 0.5649, 0.4562], ["O", 0.1823, 0.677, 0.4679], ["O", 0.1514, 0.259, 0.4063], ["B", 0.3304, 0.2856, 0.6171], ["O", 0.66, 0.5457, 0.3811], ["B", 0.6098, 0.035, 0.7938], ["O", 0.237, 0.1029, 0.3924], ["O", 0.6617, 0.0291, 0.6624], ["O", 0.156, 0.9631, 0.2355], ["O", 0.3632, 0.6217, 0.4765], ["O", 0.2678, 0.3187, 0.4822], ["O", 0.486, 0.8867, 0.6016], ["O", 0.7884, 0.8319, 0.613], ["O", 0.8912, 0.9437, 0.3188], ["O", 0.8682, 0.3176, 0.5729], ["Ga", 0.0862, 0.2584, 0.7776], ["B", 0.9178, 0.6315, 0.598], ["O", 0.6085, 0.7051, 0.2251], ["B", 0.6594, 0.6992, 0.7692], ["B", 0.6538, 0.6353, 0.4147], ["O", 0.0271, 0.5731, 0.7028], ["O", 0.9191, 0.5895, 0.5511], ["O", 0.847, 0.1276, 0.7175], ["B", 0.0381, 0.7089, 0.8376], ["O", 0.3805, 0.3661, 0.7194], ["O", 0.8339, 0.2931, 0.3177], ["B", 0.2882, 0.6612, 0.4475], ["B", 0.536, 0.441, 0.5603], ["O", 0.3861, 0.136, 0.5443], ["Ga", 0.2511, 0.7499, 0.3536], ["O", 0.7821, 0.8261, 0.8643], ["Ga", 0.7727, 0.3848, 0.546], ["O", 0.2337, 0.8624, 0.6653], ["O", 0.0268, 0.2616, 0.4758], ["O", 0.6088, 0.0302, 0.7442], ["O", 0.9683, 0.1473, 0.6048], ["O", 0.0952, 0.6229, 0.3225], ["O", 0.9239, 0.7923, 0.2625], ["B", 0.2657, 0.3643, 0.6962], ["Ga", 0.6498, 0.4107, 0.258], ["O", 0.2711, 0.5032, 0.6974], ["Ga", 0.9537, 0.9249, 0.7422], ["O", 0.8073, 0.7106, 0.6826], ["O", 0.7023, 0.4622, 0.6997], ["B", 0.172, 0.9221, 0.7928], ["B", 0.2304, 0.2206, 0.3785], ["B", 0.1644, 0.8448, 0.6231], ["Ga", 0.8146, 0.9585, 0.82], ["O", 0.6546, 0.2473, 0.2579], ["O", 0.6303, 0.0901, 0.3245], ["O", 0.1744, 0.9648, 0.3196], ["O", 0.3008, 0.7521, 0.7519], ["B", 0.6213, 0.6133, 0.5009], ["B", 0.7019, 0.2098, 0.2952], ["Ga", 0.8785, 0.9773, 0.5711], ["Ga", 0.1523, 0.7512, 0.7164], ["Ga", 0.9245, 0.4079, 0.8046], ["O", 0.9938, 0.2954, 0.8324], ["O", 0.4803, 0.3154, 0.7843], ["O", 0.8132, 0.0665, 0.4007], ["Ga", 0.8962, 0.6796, 0.498], ["O", 0.7525, 0.7097, 0.5155], ["Ga", 0.9757, 0.255, 0.5464], ["B", 0.0315, 0.9525, 0.496], ["Ga", 0.3117, 0.4777, 0.5152], ["O", 0.8877, 0.4032, 0.3979], ["O", 0.591, 0.1772, 0.5072], ["B", 0.7208, 0.5856, 0.3372], ["Ga", 0.2134, 0.8501, 0.4572], ["O", 0.991, 0.9897, 0.4559], ["O", 0.4585, 0.217, 0.8838], ["Ga", 0.8853, 0.0718, 0.4607], ["B", 0.3927, 0.757, 0.6216], ["O", 0.2016, 0.8726, 0.3911], ["O", 0.9901, 0.0602, 0.7897], ["O", 0.7355, 0.7046, 0.3165], ["B", 0.6644, 0.2257, 0.4653], ["O", 0.5859, 0.8581, 0.3338], ["O", 0.2973, 0.2967, 0.3391], ["O", 0.2564, 0.0569, 0.794], ["O", 0.9598, 0.7684, 0.8484], ["O", 0.7206, 0.5218, 0.2069], ["B", 0.8253, 0.73, 0.8655], ["Ga", 0.9773, 0.1757, 0.6689], ["B", 0.8464, 0.8318, 0.6556], ["O", 0.0188, 0.5819, 0.8323], ["B", 0.3702, 0.3364, 0.7675], ["Ga", 0.429, 0.1596, 0.8237], ["O", 0.0218, 0.3781, 0.6632], ["O", 0.6325, 0.1723, 0.4218], ["Ga", 0.1838, 0.4634, 0.6244], ["O", 0.2751, 0.6497, 0.6084], ["B", 0.3759, 0.288, 0.3016], ["O", 0.2646, 0.3459, 0.6427], ["O", 0.2643, 0.1445, 0.6129], ["O", 0.0322, 0.9901, 0.5421], ["Ga", 0.6684, 0.4381, 0.7639], ["O", 0.025, 0.745, 0.6195], ["O", 0.6366, 0.4266, 0.5401], ["O", 0.8891, 0.5874, 0.4435], ["O", 0.8002, 0.5473, 0.6241], ["O", 0.5024, 0.3995, 0.2915], ["Ga", 0.7484, 0.8953, 0.3628], ["B", 0.861, 0.4561, 0.4384], ["O", 0.1815, 0.8273, 0.8259], ["O", 0.0212, 0.3923, 0.7508], ["B", 0.7684, 0.5713, 0.6704], ["O", 0.6998, 0.6093, 0.7834], ["Ga", 0.3479, 0.818, 0.8151], ["O", 0.1663, 0.4036, 0.561], ["O", 0.3247, 0.6916, 0.4004], ["O", 0.7756, 0.5093, 0.315], ["O", 0.2698, 0.3289, 0.7973], ["O", 0.4591, 0.3755, 0.5996], ["Ga", 0.3967, 0.6665, 0.725], ["B", 0.5285, 0.9379, 0.3253], ["B", 0.0276, 0.4499, 0.7059], ["B", 0.2071, 0.9857, 0.3671], ["O", 0.7905, 0.3563, 0.4757], ["O", 0.2338, 0.9271, 0.5848], ["O", 0.3922, 0.8938, 0.3193], ["O", 0.7041, 0.035, 0.8238], ["O", 0.0642, 0.844, 0.49], ["Ga", 0.7693, 0.1976, 0.379], ["B", 0.2169, 0.0349, 0.2767], ["B", 0.0335, 0.8374, 0.231], ["O", 0.753, 0.5999, 0.8853], ["O", 0.4801, 0.0147, 0.8128], ["B", 0.5541, 0.9153, 0.6452], ["O", 0.3781, 0.7188, 0.858], ["O", 0.5236, 0.6727, 0.766], ["O", 0.7149, 0.7753, 0.4125], ["O", 0.1303, 0.243, 0.7119], ["O", 0.8239, 0.0612, 0.5236], ["B", 0.859, 0.8215, 0.2977], ["O", 0.0168, 0.752, 0.1933], ["H", 0.579, 0.6984, 0.2582], ["H", 0.6877, 0.5894, 0.2081], ["H", 0.5347, 0.705, 0.2064], ["H", 0.924, 0.6683, 0.1949], ["H", 0.66, 0.5735, 0.8963], ["H", 0.0443, 0.3246, 0.8625], ["H", 0.4703, 0.1559, 0.9059], ["H", 0.43, 0.6769, 0.8451]]}, "definitions": "The barrier for holes is the channel's valence edge less the insulator's, and that for electrons is the insulator's conduction edge less the channel's. By our own rule, the glass's valence edge passes over one filled level for every 20 anions, which in oxides usually puts it 0.2 to 0.7 eV under the highest, and with nitrogen can put it further. Its conduction edge passes over up to as many empty levels that are spread over fewer than ten atoms.", "run_times": ["r²SCAN and HSE06 on the channel in our DFT code, 2 runs (3 to 12 atoms): 8 to 30 s each on 16 vCPUs (AMD EPYC, Intel Xeon).", "melt, quench and vibrations of the glass with PET-MAD, 6 runs (125 atoms): 2,158 to 3,386 s each on 4 vCPUs (AMD EPYC).", "r²SCAN relaxation of the glass in our DFT code, 6 runs (125 atoms): 205 to 811 s each on 16 vCPUs (AMD EPYC, Intel Xeon).", "levels of the glass in our DFT code, once with HSE06 and twice with dielectric-dependent PBE0, 6 runs (125 atoms): 286 to 542 s each on 16 vCPUs (AMD EPYC).", "melt and quench of the film with PET-MAD, 16 runs (157 atoms): 2,192 to 3,874 s each on 4 vCPUs (AMD EPYC).", "relaxation of the sheet on the film with PET-MAD and D3, 16 runs (193 atoms): 557 to 1,065 s each on 4 vCPUs (AMD EPYC).", "r²SCAN+rVV10 relaxation of the stack in our DFT code, 16 runs (193 atoms): 68 to 177 s each on 16 vCPUs (AMD EPYC, Intel Xeon)."]}